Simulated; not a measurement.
{"material": "amorphous SiO₂/largely crystalline HfO₂ with an oxide layer of 50% Al and 50% Tc", "family": "dipole layers between amorphous silica and largely crystalline hafnia", "design": {"dopant": "Tc", "codopant": "Al", "share": 50}, "added_cations_1e14_per_cm2": {"Al": 3.63, "Tc": 3.63}, "method": "Learned potentials made this structure. NEP89 quenched the two films, and PET-MAD relaxed them, and then, with every mass set to 25 u, melted the middle of the stack at 5000 K, held it at 3200 K for 4.5 ps, cooled it to 1400 K in 9 ps and then to 100 K, and relaxed it. r²SCAN at 500 eV (PAW, Γ point, dipole correction) then relaxed it for up to 12 steps, towards 0.12 eV/Å. Atoms tagged 0 stayed where the potentials put them, and those tagged 2 moved as one body. The undoped stacks' and crystalline oxides' values were calculated beforehand in the DFT code, with the same PAW files. A threshold shift is the vacuum step of a blank, which is the same stack with a layer of HfO₂, less this stack's. In trials with Tc alone, no chain of bonds joined the silica to the hafnia in 8 of 11 cells. The shift of such a cell is that of two separate faces with the oxide between them, and not of a bonded gate stack.", "check_against_measurements": "This method missed its check: for six elements, differences between mean shifts were 0.32 V off, where 0.25 was allowed and predicting no change gives 0.44. That supports a large change's direction, and not its size. The other quantities are unchecked. Measured with Al alone, in other stacks: +40 mV for each 10¹⁴/cm² (Suarez-Segovia et al., IEEE Electron Device Letters), and +0.12 V for 0.56 nm of its oxide (Zheng et al., IEEE Transactions on Electron Devices, 2022). No measured shift was compared for Tc.", "limits": "There is no silicon channel, gate metal or fixed charge, and the layer was put at the interface by hand. The potentials have no explicit long-range electrostatics. PET-MAD's energies favour large dipoles more than r²SCAN's do, so it probably exaggerates differences between layers. The slab's free faces can set its gap. The melt's height is fixed by an assumed volume for each oxide, which the added thickness mostly repeats.", "note": "This is one small glass. Its step scatters from glass to glass by 0.6 to 1.2 V, depending on the layer, so only the mean of many is a prediction. A state's shares are as the DFT code divides it among the atoms, and another division would give other shares.", "zero_of_the_shifts": "The blank only adds HfO₂ to HfO₂, which should shift nothing, yet its vacuum step lies 0.26 ± 0.05 V from that of the stack with no layer, for an unknown cause. So the zero of these shifts is unsure by about that much, and those from the blank were mostly more negative than the measured ones.", "r2SCAN": {"vacuum_step_hafnia_less_silica_eV": -2.166, "slab_gap_eV": 1.168, "highest_filled_state_shares": {"O": 0.96, "Si": 0.03, "Hf": 0.0, "Al": 0.01, "Tc": 0.0}, "lowest_empty_state_shares": {"O": 0.47, "Si": 0.01, "Hf": 0.01, "Al": 0.0, "Tc": 0.51}, "threshold_shift_V": 0.743, "largest_force_left_eV_per_angstrom": 0.117, "dopants": {"Al": {"effective_coordination_number": 4.16, "oxygen_bond_angstrom": 1.788, "share_of_its_oxygens_on_Si": 0.64, "share_of_its_oxygens_on_Hf": 0.14}, "Tc": {"effective_coordination_number": 3.89, "oxygen_bond_angstrom": 1.725, "share_of_its_oxygens_on_Si": 0.24, "share_of_its_oxygens_on_Hf": 0.24}}, "Si_O_Si_bridges": 42, "oxygens_on_one_Si": 12, "O_O_bonds": 0}, "structure_from_the_learned_potentials": {"cell_angstrom": [10.5, 10.5, 31.0], "elements": "O O Si O O O O O O Si Si O Si Si Si O O O Si O O O Si O O O Si Si O O Si O O O Si O Si O O Si O O O O O Si O Si O Si Si O O Si Si Si O O O O O Si O O O O Si Si O O O O Hf Hf O Hf O O Hf O Hf O O Hf Hf O Hf O Hf O O O O O O Hf O O O O O Hf O Hf O O Hf Hf O O Hf O O O O O O O O O Hf O O O O Hf O O Hf Hf Hf O O Hf O Hf Hf O O O O O Hf O Al O O Al Tc O O Al Tc Tc O O O O O O Tc O O O Al O O O O O O O", "tags": "1000010001111101010001000001111010010001110111011001110010010001001010101112121211112221212222111111221111212121222121221211221211112222222211221111111111111111111111111111", "positions_angstrom": [[5.393, 4.687, 10.464], [2.27, 1.735, 8.679], [4.449, 5.534, 6.481], [8.019, 7.15, 5.489], [8.524, 3.012, 6.713], [0.94, 3.973, 10.467], [5.318, 6.712, 5.741], [0.569, 9.319, 8.929], [6.514, 10.289, 7.979], [2.883, 0.76, 9.824], [7.784, 8.336, 12.953], [5.869, 8.742, 10.042], [9.919, 2.092, 12.94], [2.073, 0.533, 12.785], [6.81, 8.898, 8.797], [8.58, 1.87, 13.769], [5.598, 1.404, 6.116], [8.331, 9.04, 9.403], [6.651, 0.181, 6.381], [6.735, 7.722, 7.687], [9.37, 0.597, 8.132], [3.048, 7.356, 14.118], [8.494, 4.187, 7.826], [1.124, 5.967, 8.604], [9.398, 8.479, 7.18], [2.342, 7.92, 7.458], [1.857, 1.486, 7.091], [9.846, 3.675, 10.475], [4.25, 1.399, 10.412], [10.145, 5.883, 13.753], [3.319, 5.728, 14.065], [7.057, 4.287, 8.526], [2.021, 4.884, 14.485], [2.818, 5.676, 6.387], [5.484, 4.293, 8.871], [8.1, 4.665, 17.26], [4.62, 2.615, 6.614], [8.17, 0.663, 5.944], [8.886, 5.684, 7.41], [5.27, 8.407, 11.486], [8.897, 7.676, 12.074], [7.723, 9.904, 13.086], [1.88, 10.378, 6.859], [4.241, 7.217, 11.205], [9.654, 2.29, 11.338], [1.437, 5.48, 10.127], [4.791, 5.529, 8.077], [0.394, 4.664, 14.414], [6.127, 1.607, 12.301], [1.972, 9.331, 8.093], [1.638, 6.504, 7.138], [9.081, 4.899, 11.179], [0.584, 0.936, 13.197], [4.221, 5.596, 11.15], [9.27, 1.555, 6.809], [6.573, 7.714, 6.067], [0.872, 6.509, 11.212], [0.367, 1.914, 6.532], [4.869, 4.063, 5.882], [3.555, 1.417, 12.995], [4.868, 2.918, 8.215], [9.285, 6.987, 6.527], [3.149, 9.836, 9.085], [3.999, 5.192, 12.72], [9.59, 3.572, 8.854], [6.321, 9.27, 5.594], [4.771, 0.961, 11.867], [9.541, 9.507, 8.436], [2.024, 0.376, 11.177], [3.066, 2.214, 6.294], [3.018, 5.254, 10.185], [0.346, 6.641, 6.136], [4.802, 4.604, 21.215], [8.52, 4.476, 21.3], [8.08, 2.762, 20.355], [3.16, 0.734, 23.974], [6.677, 0.444, 21.788], [8.41, 9.826, 23.495], [5.049, 9.478, 21.507], [6.659, 7.421, 25.508], [10.182, 7.099, 20.002], [8.557, 8.086, 19.769], [10.123, 5.835, 21.839], [6.672, 1.36, 19.8], [10.16, 5.982, 23.985], [3.156, 4.608, 25.459], [8.413, 3.317, 25.082], [1.304, 8.507, 19.509], [4.911, 8.569, 25.079], [10.262, 8.457, 21.606], [1.411, 7.098, 23.693], [4.909, 1.852, 23.688], [4.91, 7.1, 23.69], [3.158, 9.858, 25.442], [5.835, 0.738, 14.872], [8.352, 9.347, 21.301], [1.276, 6.996, 15.923], [1.508, 9.539, 16.323], [10.177, 0.507, 21.84], [8.501, 0.299, 19.803], [10.158, 7.42, 25.508], [3.16, 5.981, 23.985], [3.121, 0.508, 21.843], [1.403, 4.625, 21.431], [4.92, 0.14, 19.883], [4.565, 5.79, 19.708], [6.659, 5.984, 23.982], [3.447, 1.642, 20.162], [10.164, 2.167, 25.502], [10.387, 3.263, 21.351], [8.41, 8.572, 25.08], [6.677, 5.228, 21.73], [8.415, 4.576, 23.502], [1.414, 1.852, 23.683], [1.406, 9.823, 23.495], [2.863, 3.387, 20.931], [6.662, 9.864, 25.451], [6.597, 8.352, 21.521], [4.915, 9.824, 23.496], [10.165, 4.61, 25.459], [9.972, 1.673, 20.188], [3.16, 2.164, 25.508], [3.163, 5.768, 21.909], [1.496, 5.872, 19.884], [4.906, 4.574, 23.503], [4.909, 3.317, 25.083], [6.466, 1.183, 17.859], [6.66, 4.61, 25.453], [3.096, 7.116, 19.84], [2.683, 9.941, 17.928], [1.375, 9.677, 21.309], [5.331, 3.596, 17.255], [8.409, 7.1, 23.691], [10.162, 0.732, 23.975], [6.66, 2.17, 25.504], [1.41, 8.567, 25.08], [6.66, 0.735, 23.976], [3.162, 7.418, 25.511], [10.159, 9.862, 25.45], [8.411, 1.851, 23.688], [9.109, 5.277, 19.599], [10.224, 3.11, 18.491], [1.413, 3.316, 25.081], [1.41, 4.572, 23.5], [7.133, 0.954, 13.564], [2.726, 4.257, 17.416], [8.012, 7.804, 14.582], [5.789, 0.223, 16.622], [1.65, 8.339, 14.988], [3.24, 8.477, 21.315], [1.327, 0.68, 19.849], [9.843, 6.233, 12.033], [8.254, 8.844, 16.02], [3.952, 3.829, 16.367], [8.96, 10.317, 15.679], [10.478, 6.127, 17.852], [0.224, 3.354, 13.533], [3.171, 1.339, 18.254], [4.073, 10.298, 16.365], [6.308, 7.784, 12.556], [9.724, 4.597, 17.644], [3.575, 2.369, 15.459], [10.438, 4.303, 15.97], [4.689, 9.825, 12.036], [3.971, 0.663, 14.769], [2.635, 10.048, 14.016], [4.358, 5.266, 15.294], [5.238, 2.766, 20.355], [6.685, 9.146, 16.747], [0.355, 8.57, 13.98], [9.244, 8.072, 17.108], [3.71, 8.373, 18.412]]}, "structure_after_r2SCAN": {"cell_angstrom": [10.5, 10.5, 31.0], "elements": "O O Si O O O O O O Si Si O Si Si Si O O O Si O O O Si O O O Si Si O O Si O O O Si O Si O O Si O O O O O Si O Si O Si Si O O Si Si Si O O O O O Si O O O O Si Si O O O O Hf Hf O Hf O O Hf O Hf O O Hf Hf O Hf O Hf O O O O O O Hf O O O O O Hf O Hf O O Hf Hf O O Hf O O O O O O O O O Hf O O O O Hf O O Hf Hf Hf O O Hf O Hf Hf O O O O O Hf O Al O O Al Tc O O Al Tc Tc O O O O O O Tc O O O Al O O O O O O O", "tags": "1000010001111101010001000001111010010001110111011001110010010001001010101112121211112221212222111111221111212121222121221211221211112222222211221111111111111111111111111111", "positions_angstrom": [[5.397, 4.677, 10.466], [2.27, 1.735, 8.679], [4.449, 5.534, 6.481], [8.019, 7.15, 5.489], [8.524, 3.012, 6.713], [0.949, 3.98, 10.46], [5.318, 6.712, 5.741], [0.569, 9.319, 8.929], [6.514, 10.289, 7.979], [2.892, 0.761, 9.808], [7.82, 8.365, 12.915], [5.87, 8.729, 10.044], [9.944, 2.104, 12.907], [2.092, 0.552, 12.758], [6.81, 8.898, 8.797], [8.607, 1.907, 13.745], [5.598, 1.404, 6.116], [8.328, 9.047, 9.406], [6.651, 0.181, 6.381], [6.735, 7.722, 7.687], [9.37, 0.597, 8.132], [3.154, 7.341, 14.148], [8.494, 4.187, 7.826], [1.124, 5.967, 8.604], [9.398, 8.479, 7.18], [2.342, 7.92, 7.458], [1.857, 1.486, 7.091], [9.858, 3.668, 10.464], [4.262, 1.393, 10.388], [10.141, 5.913, 13.716], [3.366, 5.705, 14.063], [7.057, 4.287, 8.526], [2.031, 4.902, 14.434], [2.818, 5.676, 6.387], [5.484, 4.293, 8.871], [8.166, 4.644, 17.217], [4.62, 2.615, 6.614], [8.17, 0.663, 5.944], [8.886, 5.684, 7.41], [5.285, 8.411, 11.49], [8.897, 7.688, 12.011], [7.776, 9.932, 13.068], [1.88, 10.378, 6.859], [4.257, 7.214, 11.247], [9.674, 2.272, 11.308], [1.446, 5.487, 10.12], [4.791, 5.529, 8.077], [0.406, 4.686, 14.34], [6.154, 1.614, 12.248], [1.972, 9.331, 8.093], [1.638, 6.504, 7.138], [9.092, 4.883, 11.18], [0.619, 0.97, 13.209], [4.242, 5.595, 11.154], [9.27, 1.555, 6.809], [6.573, 7.714, 6.067], [0.878, 6.509, 11.208], [0.367, 1.914, 6.532], [4.869, 4.063, 5.882], [3.581, 1.423, 12.962], [4.868, 2.918, 8.215], [9.285, 6.987, 6.527], [3.149, 9.836, 9.085], [4.054, 5.172, 12.727], [9.59, 3.572, 8.854], [6.321, 9.27, 5.594], [4.795, 0.964, 11.835], [9.541, 9.507, 8.436], [2.021, 0.399, 11.158], [3.066, 2.214, 6.294], [3.024, 5.267, 10.21], [0.346, 6.641, 6.136], [5.026, 4.581, 21.057], [8.742, 4.403, 21.192], [8.309, 2.696, 20.255], [3.386, 0.687, 23.832], [6.897, 0.397, 21.644], [8.636, 9.779, 23.353], [5.261, 9.442, 21.371], [6.884, 7.374, 25.366], [10.387, 7.059, 19.865], [8.751, 8.028, 19.654], [10.344, 5.779, 21.694], [6.891, 1.32, 19.662], [10.385, 5.935, 23.843], [3.382, 4.561, 25.317], [8.639, 3.27, 24.939], [1.48, 8.468, 19.366], [5.137, 8.522, 24.937], [10.475, 8.406, 21.476], [1.637, 7.051, 23.551], [5.134, 1.806, 23.546], [5.136, 7.053, 23.548], [3.384, 9.811, 25.3], [5.872, 0.749, 14.808], [8.558, 9.304, 21.166], [1.216, 6.957, 15.75], [1.551, 9.479, 16.281], [10.409, 0.47, 21.691], [8.715, 0.245, 19.656], [10.384, 7.373, 25.366], [3.386, 5.934, 23.843], [3.321, 0.476, 21.696], [1.635, 4.597, 21.29], [5.141, 0.112, 19.752], [4.777, 5.758, 19.541], [6.885, 5.937, 23.84], [3.694, 1.624, 20.03], [10.39, 2.121, 25.36], [10.633, 3.215, 21.172], [8.636, 8.525, 24.938], [6.903, 5.173, 21.584], [8.641, 4.529, 23.36], [1.64, 1.805, 23.541], [1.631, 9.777, 23.353], [3.094, 3.374, 20.765], [6.888, 9.817, 25.309], [6.801, 8.313, 21.393], [5.141, 9.778, 23.354], [10.39, 4.563, 25.317], [10.186, 1.62, 20.042], [3.386, 2.117, 25.366], [3.386, 5.744, 21.756], [1.705, 5.836, 19.73], [5.131, 4.527, 23.36], [5.135, 3.27, 24.941], [6.63, 1.167, 17.727], [6.886, 4.564, 25.311], [3.305, 7.075, 19.688], [2.742, 9.924, 17.887], [1.584, 9.624, 21.184], [5.263, 3.507, 17.275], [8.634, 7.054, 23.549], [10.388, 0.686, 23.833], [6.886, 2.124, 25.362], [1.636, 8.521, 24.937], [6.886, 0.688, 23.834], [3.388, 7.371, 25.369], [10.385, 9.815, 25.308], [8.637, 1.805, 23.546], [9.292, 5.217, 19.477], [10.335, 3.066, 18.335], [1.638, 3.27, 24.939], [1.636, 4.526, 23.358], [7.168, 0.986, 13.512], [2.641, 4.165, 17.364], [8.098, 7.818, 14.53], [5.835, 0.216, 16.55], [1.703, 8.322, 14.915], [3.45, 8.442, 21.162], [1.535, 0.565, 19.657], [9.838, 6.246, 11.992], [8.301, 8.856, 15.971], [3.906, 3.746, 16.358], [9.012, 10.325, 15.632], [10.582, 6.118, 17.724], [0.248, 3.397, 13.433], [3.343, 1.34, 18.14], [4.124, 10.275, 16.281], [6.326, 7.826, 12.578], [9.794, 4.585, 17.576], [3.542, 2.33, 15.392], [10.446, 4.284, 15.877], [4.706, 9.833, 12.035], [4.017, 0.632, 14.702], [2.658, 10.04, 13.962], [4.359, 5.181, 15.311], [5.476, 2.735, 20.236], [6.71, 9.127, 16.662], [0.462, 8.577, 13.849], [9.278, 8.069, 17.056], [3.849, 8.383, 18.283]]}, "run_times": ["melt and quench of 2 cells with the learned potential PET-MAD, 64 runs (172 atoms): 3,551 to 6,414 s each on 4 vCPUs (AMD EPYC, Intel Xeon).", "r²SCAN relaxation, 128 runs (172 atoms): 168 to 1,793 s each on 16 vCPUs (AMD EPYC, Intel Xeon).", "HSE06 single point, 2 runs (172 atoms): 1,101 to 1,253 s each on 16 vCPUs (AMD EPYC, Intel Xeon)."]}